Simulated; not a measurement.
{"formula": "Mg2NbRh3", "space_group": "P-3m1", "property": "surface energy and work function", "of": {"face": "(0 0 0 1)", "terminations": ["Rh, with Mg at 0.83 Å beneath it as cut", "Mg, with Rh at 1.04 Å beneath it as cut"]}, "method": {"name": "r²SCAN on a slab", "program": "dft", "known_error": "In our r²SCAN tests, work functions were 0.2 eV too low on average and up to 0.7 (37 faces of 16 crystals), and five elements' mean surface energies within 21% of measurement; compounds' are untested."}, "notes": ["The surface stress is rough: in our test on one face of a metal, it went from 0.8 to 1.9 N/m with the mesh and the thickness.", "The cut breaks 29.8 Mg–Rh (2.67 to 2.70 Å), 17.9 Mg–Mg (3.03 Å), 17.9 Rh–Rh (3.15 Å) and 6.0 Nb–Rh (2.70 Å) bonds per nm², for the two new faces together.", "The slab's two sides differ, so its energy and stress are their means, and any pair of numbers is in the order of the terminations.", "The slab is bare and stoichiometric. A learned potential (PET-OMat) chose its cut and starting positions, from which r²SCAN relaxed it, with its middle held. A reconstruction may have been missed, and no other thickness was tried."], "values": {"mean_surface_energy_J_per_m2": 1.87, "work_function_eV": [4.32, 3.57], "mean_tensile_surface_stress_averaged_over_directions_N_per_m": 1.0, "outer_atoms_move_out_from_slab_middle_A": [{"Rh": -0.35}, {"Mg": 0.04}]}, "structure": {"cell": {"a": 4.4, "c": 5.39}, "sites": [["Mg", "2d", "1/3", "2/3", 0.3465], ["Nb", "1a", 0, 0, 0], ["Rh", "1b", 0, 0, 0.5], ["Rh", "2d", "1/3", "2/3", 0.8468]], "relaxed_in": "r²SCAN", "starting_structure": "a guess, made by putting other elements into another crystal's structure, and relaxing or resizing it with learned potentials", "slab": {"atoms": 18, "thickness_A": 16.2, "surface_cell": {"a": 4.4, "b": 4.4, "gamma": 120.0}}}, "ground_state": {"method": "r²SCAN", "program": "dft", "energy_above_hull_meV_per_atom": 0, "magnetic_order": "none"}, "notes_on_the_results": {"notes": ["Another cut of this face gives 1.81 J/m²."]}, "run_times": {"this_property": ["The learned potential PET-OMat, first guess at the structure, which DFT may not use (6 atoms): 10 s on 4 vCPUs (AMD EPYC).", "The learned potential PET-OMat, screening and relaxations of candidate slabs, 3 runs (at most 112 atoms): from 27 s (1 face) to 90 s (14 faces) on 16 vCPUs, summing to 2.4 min.", "r²SCAN relaxation in a fixed cell, 4 runs (cell with vacuum): from 26 s (30 atoms, 36 k-points, 5 steps) to 29 s (18 atoms, 81 k-points, 6 steps) on 16 vCPUs, summing to 1.9 min.", "r²SCAN single point, 5 runs: from 12 s (18 atoms, 169 k-points, cell with vacuum) to 1.9 min (36 atoms, 104 k-points, cell with vacuum) on 16 vCPUs, summing to 3.4 min.", "r²SCAN single point, 3 runs (6 atoms): from 22 s (13×13×13 k-mesh) to 1.9 min (2,574 k-points) on 4 vCPUs (Intel Xeon), summing to 3.8 min.", "Together these used 2.3 vCPU-hours.", "These runs were for 4 cuts of its faces together."]}}